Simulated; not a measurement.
{"formula": "AgZn2InS4", "space_group": "I-42m", "property": "point defect", "of": {"defect": "Ag vacancy"}, "method": {"name": "r²SCAN supercell at one k-point, searched from several starting structures in PBEsol, corrected for its size, and set against HSE06's band edges", "program": "VASP 6.6.1, with our DFT code for the band edges and the permittivity, and pydefect 0.10.1 for the correction"}, "notes": ["Charges from +1 to −1 were calculated, in a supercell of 48 atoms whose images lie 10.5 Å apart. There, at one mean-value k-point, away from Γ, VASP relaxed eight defect structures with PBEsol, and then, with r²SCAN, the best at each charge that the defect held. A relaxation stops, often at its first step in the second functional, once it is predicted to gain under 4 meV more in the first or 8 meV in the second, and that gain is counted. One that runs out of steps may have up to 50 meV left. The size correction (after Kumagai and Oba) uses a static permittivity of 9.1 to 9.3 by axis.", "Only the nearest neighbours are listed, so longer bonds may be left out.", "The remaining notes are on the crystal's structure and ground state.", "r²SCAN puts Cu's and Ag's filled d levels too high, so such a compound's gap is typically 0.6 to 1.1 eV too narrow, and can close."], "structure": {"cell": {"a": 5.588, "c": 11.236}, "sites": [["Ag", "2a", 0, 0, 0], ["Zn", "4d", 0, 0.5, 0.25], ["In", "2b", 0, 0, 0.5], ["S", "8i", 0.2455, 0.2455, 0.3637]], "relaxed_in": "r²SCAN", "starting_structure": "a calculated one, made by putting other elements into a structure from the Materials Project or the Crystallography Open Database and relaxing it with the learned potential PET-OMat"}, "values": {"host_band_gap_eV": 2.18, "stable_charges": [0, -1], "transition_levels": [{"charges": "0/-1", "above_valence_band_eV": 0.12, "below_conduction_band_eV": 2.06, "kind": "shallow acceptor"}], "formation_energy_with_fermi_level_at_valence_band_top_eV": {"+1": 2.17, "0": 1.4, "-1": 1.52}, "formation_energy_with_fermi_level_in_mid_gap_eV": 0.43, "growth_for_these_energies": {"favours_the_defect": "most", "chemical_potentials_from_elements_at_0_K_eV": {"Ag": -0.34}, "in_equilibrium_with": ["the phases into which the crystal would decompose, in its place", "elemental S", "solid AgInS₂ from the Materials Project", "solid AgIn₅S₈ from the Materials Project"]}, "opposite_growth": {"chemical_potentials_from_elements_at_0_K_eV": {"Ag": 0.0}, "in_equilibrium_with": ["the phases into which the crystal would decompose, in its place", "elemental Ag"], "adds_to_formation_energy_eV": 0.34}}, "ground_state": {"method": "r²SCAN", "program": "our DFT code", "energy_above_hull_meV_per_atom": 18, "magnetic_order": "none"}, "notes_on_the_results": {"notes": ["Aligned by the mean electrostatic potential, HSE06's valence-band top lies 0.46 eV below r²SCAN's, and its conduction-band bottom 0.20 eV above r²SCAN's, whose gap is 1.52 eV with the supercell's settings. Unless it is said below, a deep level stays put while those edges move, so its depth changes by that edge's shift.", "The level (0/−1) is shallow: no deeper state of its hole was found by a search that began in PBEsol, and a hydrogen-like model with a calculated band mass of 0.74 free-electron masses binds it by roughly 0.12 eV. No positive state was found to be stable in the gap (though the crossing (+1/−1) lies only 0.32 eV inside the valence band).", "At a charge of −1, its 4 nearest S (at first 2.53 Å away) move about 0.15 Å inwards.", "At a charge of +1 it or the atoms near it can rearrange, but the best such structure that was found misses being stable by 0.76 eV where it comes nearest: one S atom nearby moves 1.0 Å towards the site, and then has 1 S at 2.14 Å and 2 Zn at 2.44 Å, while one other S atom moves 0.9 Å towards the site.", "These energies put the crystal 18 meV per atom above its competing phases of other formulas, which is within the functional's error, so it is taken as level with them, which narrows the chemical potentials' range or fixes them.", "With the Fermi level less than 0.65 eV below the conduction-band bottom its energy is below zero, so it would form until it had pushed the Fermi level back."], "on_the_method": {"known_error": "This sort of defect wasn't checked systematically, but donors' levels deeper than 0.1 eV were 0.4 eV from measured ones on average, and anion vacancies' 0.6 eV; formation energies were 0.5 eV off for Schottky and Frenkel pairs, nearly all in halides, and a like calculation of neutral oxygen vacancies was 0.8 eV off."}}, "run_times": {"this_property": ["Our DFT code, r²SCAN single point (8 atoms, 75 k-points): 9 s on 4 vCPUs (AMD EPYC).", "Our DFT code, HSE06 single point (8 atoms, 75 k-points): 25 s on 16 vCPUs (AMD EPYC).", "Our DFT code, r²SCAN single point with band energies (8 atoms, 147 k-points, bands at 4 k-points): 10 s on 4 vCPUs (AMD EPYC).", "Our DFT code, r²SCAN DFPT Γ-point phonons, permittivity and Born charges with their ground state (8 atoms, 5×5×5 k-mesh, 7×7×7 k-mesh for the density and further k-points of its own for the field's response): 28 s on 16 vCPUs (AMD EPYC).", "pydefect, finite-size charge corrections, 7 runs: 2 to 3 s each on 4 vCPUs (AMD EPYC), summing to 19 s.", "Its runs, timed or not, include those on the perfect crystal, and any on an element, but not those behind its hull of competing phases."]}}